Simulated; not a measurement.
{"formula": "BiTaO4", "space_group": "Pnna", "property": "dielectric response", "method": {"name": "r²SCAN perturbation theory, at 0 K", "program": "dft", "known_error": "In our tests of r²SCAN on salts of Pb or Bi, without spin–orbit coupling, the static permittivity was typically 17% from the measured one and up to 68% (12 crystals), and no electronic permittivity under 10 was compared with a measurement."}, "notes": ["The indices and the reflectance, at normal incidence, hold well below the gap and above the vibrations, and the polarisability is by Clausius and Mossotti's relation. A single permittivity is a mean over directions, and the single index and the reflectance follow from the mean electronic permittivity. The principal indices are listed lowest first, and the birefringence is their spread.", "Tensors have x along a and y in the plane of a and b, and a Born tensor is that of the atom at its site's listed position, with a row for each direction of the field. An element's sites are numbered in the structure's order.", "The listed frequencies are harmonic, at Γ and transverse, with each degenerate set given once. Stability away from Γ wasn't calculated.", "The remaining notes are on the crystal's structure and ground state.", "With spin–orbit coupling a gap in r²SCAN is usually too narrow, so it needn't be nearer the real one than the gap without."], "structure": {"cell": {"a": 5.66, "b": 11.8, "c": 4.984}, "sites": [["Bi", "4c", 0.25, 0, 0.2209], ["Ta", "4d", 0.6363, 0.25, 0.25], ["O", "8e", 0.0848, 0.0977, 0.9123], ["O", "8e", 0.1435, 0.6959, 0.0059]], "relaxed_in": "r²SCAN", "starting_structure": "a measured one from the Crystallography Open Database"}, "values": {"static_permittivity": 57.4, "electronic_permittivity": 5.35, "ionic_permittivity": 52.1, "refractive_index": 2.31, "principal_refractive_indices": [2.281, 2.315, 2.344], "birefringence": 0.063, "reflectance_below_the_gap": 0.157, "electronic_polarisability_Å3_per_formula_unit": 11.8, "static_permittivity_tensor": [[29.7, 0, 0], [0, 112, 0], [0, 0, 30.8]], "electronic_permittivity_tensor": [[5.36, 0, 0], [0, 5.5, 0], [0, 0, 5.2]], "born_charges_e": [{"site": "Bi", "mean": 4.39, "tensor": [[4.39, 0.15, 0], [0.62, 4.93, 0], [0, 0, 3.84]]}, {"site": "Ta", "mean": 7.54, "tensor": [[7.43, 0, 0], [0, 7.47, 0.37], [0, -0.44, 7.71]]}, {"site": "O1", "mean": -2.88, "tensor": [[-2.45, -0.31, -0.91], [-0.56, -3.91, 1.39], [-0.37, 1.29, -2.28]]}, {"site": "O2", "mean": -3.09, "tensor": [[-3.46, -0.3, 1.95], [-0.11, -2.29, 0.62], [2.0, 0.73, -3.5]]}], "infrared_active_frequencies_cm-1": [29, 75, 95, 97, 103, 136, 157, 158, 189, 195, 239, 244, 276, 286, 308, 340, 347, 413, 449, 523, 529, 587, 624, 673, 728], "permittivity_that_each_adds": [13.7, 0.0, 0.19, 12.6, 5.04, 1.47, 2.87, 1.34, 3.0, 0.19, 2.25, 0.07, 2.85, 0.23, 2.15, 0.88, 0.24, 0.38, 0.1, 1.25, 0.73, 0.51, 0.01, 0.02, 0.01], "other_optical_frequencies_cm-1": [40, 63, 65, 78, 84, 96, 100, 101, 143, 146, 151, 153, 186, 201, 205, 208, 219, 229, 241, 243, 268, 311, 315, 318, 349, 382, 402, 402, 411, 423, 428, 429, 437, 510, 536, 591, 599, 617, 628, 675, 744, 749, 901, 902], "highest_polar_longitudinal_frequency_cm-1": 766}, "measured": ["Measured on BiTaO4 (phase not stated): static permittivity 43.5 (ceramic, microwave frequency).", "Measured on BiTaO4 (phase not stated): static permittivity 43.5 (ceramic, at microwave frequency)."], "ground_state": {"method": "r²SCAN", "program": "dft", "energy_above_hull_meV_per_atom": 0, "magnetic_order": "none"}, "notes_on_the_results": {"notes": ["Of the 52.1 that the ions add to the mean permittivity, 13.7 comes from the vibration at 29 cm⁻¹ (kinetic energy 67% Bi and 32% O), 12.6 from that at 97 cm⁻¹ (51% O, 34% Bi and 16% Ta) and 5.04 from that at 103 cm⁻¹ (67% O and 28% Bi). The polar vibrations' mean frequency, weighted by what each adds and taken over inverse squares, is 53 cm⁻¹.", "The lowest optical vibration's kinetic energy is 67% Bi and 32% O, and the highest one's 99% O.", "The structure's symmetry forbids piezoelectricity.", "The remaining notes are on the crystal's structure and ground state.", "Without spin–orbit coupling, a wide gap in r²SCAN of an oxide of Bi is typically within about 10% of the measured edge of absorption."]}, "run_times": {"this_property": ["r²SCAN DFPT Γ-point phonons, permittivity and Born charges with their ground state (24 atoms, 24 k-points, 6×6×6 k-mesh for the field's response in a reduced basis): 4.3 min on 16 vCPUs (AMD EPYC)."]}}